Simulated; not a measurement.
{"what": "The passage of one Hf atom through monolayer 1H-MoSe₂ with two neighbouring empty Se columns.", "series": ["Metals through monolayer 1H-MoSe₂ with two neighbouring empty Se columns (the metal changes)", "Hf through openings in monolayer 1H-MoSe₂ (the opening changes)"], "method": "Plane-wave PAW DFT in our DFT code, with a smooth cutoff about 450 eV, Gaussian smearing of 0.01 eV, a dipole correction and a search for lower electronic states at each minimum and top. Structures, and every value that names no other method, are from r²SCAN+rVV10 on Γ alone, at its own lattice constant. The values of HSE06+rVV10, rev-vdW-DF2, RPBE are single points at those structures, and not their own minima or saddles. HSE06's rVV10 has our DFT code's own fitted damping. RPBE has no dispersion. Each value under energies includes the change that r²SCAN+rVV10 gave on a Γ-centred 3×3 k-mesh. The periodic cell is neutral, with one guest, and the sheet free-standing, with no substrate, metal film or field. Energies are static, with no zero-point or thermal terms, and with collinear spin and no spin–orbit coupling.", "search": "The learned potential PET-MAD-S 1.6 proposed the structures: it dropped the atom on up to ten spots of each face (or of one, where they're alike) and put it at 16 random places in the sheet, all within 3.1 Å of the defect's middle, and relaxed 14 ways through, of which 2 had their minima relaxed in DFT. The minima and tops given here were then relaxed in r²SCAN+rVV10, with every atom free and the cell fixed, the tops by a climbing elastic band. The atom was also dropped into the widest channel in r²SCAN+rVV10 itself. The path is the lowest over all those hops, which may be joined through copies by symmetry. Hops that looked far lower than the highest weren't climbed. No search was made for a path on which one of the sheet's atoms goes on in the guest's place, so a lower route may exist. Bands were split at their relaxed dips, which then count as stops.", "lab_check": "The barriers are unchecked, as we found no measured one for a metal's passage through a known opening. Against related measurements, mostly on supported sheets or bulk crystals, r²SCAN+rVV10 missed two of our marks. Taking a top under the free atom's energy plus 0.3 eV as passable, it gave 4 of 5 reported outcomes (3 of them inferred with DFT's help), but not the only one that was blocked, Au at bilayer silica. For K on graphene it gave a binding 46% (0.46 eV) stronger, and a height just over 7% lower, than those on graphite, against marks of 25% and 7%. It met our marks on 6 bond lengths in graphene's holes (1.2% off on average; 4 are EXAFS fits of N-doped carbon powders) and on adatoms' sites and magnetism (5 of 6 right, but not Co's site).", "known_errors": "The search can miss a lower path or minimum. A second one, with other random starts and twice the effort, moved 5 of 58 random cases' barriers by over 0.1 eV: one down by 0.4 eV (53%), and four up by 8 to 14%. Another learned potential led DFT to a barrier over 0.1 eV lower in 2 of 27 (by 4 to 5%), and to such a deeper minimum in 1 of 28 (by 7% of its binding). Cells about twice as large moved 10 barriers by 0.05 eV on average (1.5% of their mean, but 45% of the smallest), and their binding energies by up to 7%, though the cases that depend most on the k-mesh weren't among them. In 4 cases VASP, on the same structures, differed by up to 0.02 eV in the barrier (at most 8%) and up to 0.13 eV in the binding energy (29% of that one).", "definitions": "A minimum counts if the guest has pulled none of the sheet's atoms from its place and lies within 3.9 Å of the defect's axis, or else only where no other was found. A landing is the lowest such one that an atom dropped from that side relaxed into, which can lie within the sheet, or at which the proposed paths stopped at over 2.2 Å from the middle on that side, if the way from there has the same top. A barrier is the path's top over that landing, so it leaves out the energy to get away again afterwards. The binding energy is the free atom's and the empty sheet's, less that of the deepest minimum that counts, which needn't lie on the path. A height is over the sheet's middle plane, as that lies about the atom. The solid metal is hcp Hf.", "empty_sheet": {"cell": "Mo27Se50", "unstrained_lattice_constant_A": 3.304, "faces_are_alike": true, "widest_straight_channel_radius_to_the_nuclei_A": 2.0, "cell_moment_muB": {"r²SCAN+rVV10": 0.0, "HSE06+rVV10": 0.0, "rev-vdW-DF2": 0.0, "RPBE": 0.0}, "highest_filled_and_lowest_empty_level_from_the_upper_vacuum_eV": {"r²SCAN+rVV10": [-5.41, -4.77], "HSE06+rVV10": [-5.7, -4.52]}, "about": "This is the lowest form that was found from starts near the plain cut. One whose atoms have hopped to other sites could be lower.", "largest_move_as_the_opening_relaxed_A": 1.86}, "free_atom_moment_muB": {"r²SCAN+rVV10": 2.0, "HSE06+rVV10": 2.0, "rev-vdW-DF2": 2.0, "RPBE": 2.0}, "outcome": "In r²SCAN+rVV10 the opening holds the atom 4.9 eV more tightly than the perfect sheet does, so getting away costs more than passing. In its deepest minimum the guest has taken the site of one Mo, which it has pushed 1.9 Å away. That minimum still counts, as that atom keeps at least half of its bonds.", "energies": {"barrier_from_above_eV": {"r²SCAN+rVV10": 0.97, "HSE06+rVV10": 0.68, "rev-vdW-DF2": 1.0, "RPBE": 1.19}, "binding_energy_eV": {"r²SCAN+rVV10": 7.18, "HSE06+rVV10": 7.53, "rev-vdW-DF2": 6.86, "RPBE": 5.98}, "top_over_the_free_atom_eV": {"r²SCAN+rVV10": -6.0, "HSE06+rVV10": -6.4, "rev-vdW-DF2": -5.71, "RPBE": -4.65}, "top_over_the_deepest_minimum_eV": {"r²SCAN+rVV10": 1.19, "HSE06+rVV10": 1.13, "rev-vdW-DF2": 1.16, "RPBE": 1.32}, "deepest_minimum_over_the_solid_metal_eV": {"r²SCAN+rVV10": -0.5}, "top_over_the_solid_metal_eV": {"r²SCAN+rVV10": 0.69}, "deepest_minimum_over_an_adatom_on_the_perfect_sheet_eV": {"r²SCAN+rVV10": -4.87, "HSE06+rVV10": -5.32, "rev-vdW-DF2": -4.76, "RPBE": -4.5}, "top_over_an_adatom_on_the_perfect_sheet_eV": {"r²SCAN+rVV10": -3.68, "HSE06+rVV10": -4.19, "rev-vdW-DF2": -3.6, "RPBE": -3.18}}, "agreement": {"barrier_from_above": "The 4 functionals span 0.51 eV (53% of r²SCAN+rVV10's value), and agree on the sign.", "binding_energy": "The 4 functionals span 1.55 eV (22% of r²SCAN+rVV10's value), and agree on the sign.", "top_over_the_free_atom": "The 4 functionals span 1.75 eV (29% of r²SCAN+rVV10's value), and agree on the sign."}, "rates": {"about": "log₁₀ of the passages a second of an atom at the upper landing, by Arrhenius's law with an assumed, and not calculated, attempt frequency of 10¹³ per second. It leaves out getting away on the far side, and the atom's leaving by easier ways.", "at_100_C": {"r²SCAN+rVV10": -0.1, "HSE06+rVV10": 3.8, "rev-vdW-DF2": -0.5, "RPBE": -3.1, "spread_in_decades": 6.9}, "at_400_C": {"r²SCAN+rVV10": 5.7, "HSE06+rVV10": 7.9, "rev-vdW-DF2": 5.5, "RPBE": 4.1, "spread_in_decades": 3.8}}, "landing_from_above": {"height_A": 1.79, "nearest_neighbours_A": {"Se": [2.62, 2.65, 2.75], "Mo": [2.63, 2.69]}, "guest_hirshfeld_moment_muB": 0.0, "guest_bader_charge_e": 1.4, "largest_move_of_a_sheet_atom_A": 0.32, "cell_moment_muB": {"r²SCAN+rVV10": 0.0, "HSE06+rVV10": 0.0, "rev-vdW-DF2": 0.0, "RPBE": 0.0}, "highest_filled_and_lowest_empty_level_from_the_upper_vacuum_eV": {"r²SCAN+rVV10": [-5.06, -4.62], "HSE06+rVV10": [-5.32, -4.48]}}, "deepest_minimum": {"height_A": 0.34, "nearest_neighbours_A": {"Mo": [2.57, 2.89, 3.02, 3.27, 3.42], "Se": [2.62, 2.78, 2.83, 2.83]}, "guest_hirshfeld_moment_muB": 0.0, "guest_bader_charge_e": 1.61, "sheet_bonds_opened": ["Mo–Se from 2.53 to 4.33 Å", "Mo–Se from 2.53 to 4.30 Å"], "sheet_bonds_made": ["Mo–Se from 3.78 to 2.68 Å", "Mo–Se from 4.20 to 2.87 Å"], "largest_move_of_a_sheet_atom_A": 1.89, "cell_moment_muB": {"r²SCAN+rVV10": 0.0, "HSE06+rVV10": 0.0, "rev-vdW-DF2": 0.0, "RPBE": 0.0}, "highest_filled_and_lowest_empty_level_from_the_upper_vacuum_eV": {"r²SCAN+rVV10": [-5.39, -4.88], "HSE06+rVV10": [-5.7, -4.76]}}, "top_of_the_path": {"height_A": 0.95, "nearest_neighbours_A": {"Se": [2.54, 2.58, 2.71, 3.11], "Mo": [2.61, 2.64, 2.82, 2.88]}, "guest_hirshfeld_moment_muB": 0.1, "guest_bader_charge_e": 1.56, "sheet_bonds_opened": ["Mo–Mo from 2.52 to 3.26 Å", "Mo–Mo from 2.70 to 4.19 Å"], "sheet_bonds_made": ["Mo–Mo from 3.89 to 2.37 Å"], "largest_move_of_a_sheet_atom_A": 1.28, "cell_moment_muB": {"r²SCAN+rVV10": 0.0, "HSE06+rVV10": 0.0, "rev-vdW-DF2": 0.0, "RPBE": 0.0}, "highest_filled_and_lowest_empty_level_from_the_upper_vacuum_eV": {"r²SCAN+rVV10": [-5.26, -4.88], "HSE06+rVV10": [-5.57, -4.79]}, "energy_of_bending_the_sheet_alone_eV": 2.03}, "path": {"about": "From above to below, in r²SCAN+rVV10, without the finer mesh. Energies count from the landing from above, and the images' include the smearing's entropy.", "steps": [{"minimum_eV": 0.0, "height_A": 1.79, "nearest_neighbours_A": {"Se": [2.62, 2.65, 2.75], "Mo": [2.63, 2.69]}}, {"hop": "a copy of another by symmetry", "top_eV": 0.26, "images_height_A": [1.79, 1.87, 1.95, 2.04, 2.12], "images_eV": [0.0, 0.1, 0.26, 0.22, 0.16], "images_cell_moment_muB": [0.0, 0.0, 0.0, 0.0, 0.0]}, {"minimum_eV": 0.16, "height_A": 2.12, "nearest_neighbours_A": {"Mo": [2.56, 2.6], "Se": [2.66, 2.67, 2.69, 2.95]}}, {"hop": "climbed", "top_eV": 1.0, "images_height_A": [2.12, 2.03, 1.9, 1.81, 1.42, 0.95, 0.24, 0.0], "images_eV": [0.16, 0.27, 0.26, 0.23, 0.58, 1.0, 0.5, 0.33], "images_cell_moment_muB": [0.0, 0.0, 0.0, 0.0, 0.0, 0.0, 0.0, 0.0]}, {"minimum_eV": 0.33, "height_A": 0.0, "nearest_neighbours_A": {"Mo": [2.53, 2.58, 2.71, 2.77], "Se": [2.71, 2.71, 2.77, 2.77, 2.92, 2.92]}}, {"hop": "a copy of another by symmetry", "top_eV": 1.0, "images_height_A": [-0.0, -0.24, -0.95, -1.42, -1.81, -1.9, -2.03, -2.12], "images_eV": [0.33, 0.5, 1.0, 0.58, 0.23, 0.26, 0.27, 0.16], "images_cell_moment_muB": [0.0, 0.0, 0.0, 0.0, 0.0, 0.0, 0.0, 0.0]}, {"minimum_eV": 0.16, "height_A": -2.12, "nearest_neighbours_A": {"Mo": [2.56, 2.6], "Se": [2.66, 2.67, 2.69, 2.95]}}, {"hop": "climbed", "top_eV": 0.26, "images_height_A": [-2.12, -2.04, -1.95, -1.87, -1.79], "images_eV": [0.16, 0.22, 0.26, 0.1, 0.0], "images_cell_moment_muB": [0.0, 0.0, 0.0, 0.0, 0.0]}, {"minimum_eV": 0.0, "height_A": -1.79, "nearest_neighbours_A": {"Se": [2.62, 2.65, 2.75], "Mo": [2.63, 2.69]}}], "crosses_this_far_from_the_axis_A": 1.7, "higher_paths_tops_eV": [1.25, 1.25]}, "structures": {"about": "Cartesian positions in Å, from r²SCAN+rVV10, of the guest and of 24 of the sheet's atoms about its way.", "cell": [[14.866, 8.583, 0.0], [-14.866, 8.583, 0.0], [0.0, 0.0, 17.0]], "empty": ["Mo 2.14 -0.85 0.00", "Se 3.93 -1.35 1.68", "Se 3.93 -1.35 -1.68", "Se -3.90 1.49 1.64", "Se -3.90 1.49 -1.64", "Mo -0.38 -0.86 0.00", "Mo -2.23 2.57 0.00", "Se -2.41 4.35 1.70", "Se -2.41 4.35 -1.70", "Mo 0.11 2.32 0.00", "Se 0.83 0.56 1.72", "Se 0.83 0.56 -1.72", "Mo -0.78 5.26 0.00", "Se 0.81 4.11 1.64", "Se 0.81 4.11 -1.64", "Mo -2.32 -3.28 0.00", "Se -0.70 -4.23 1.68", "Se -0.70 -4.23 -1.68", "Mo 0.88 -3.24 0.00", "Se -5.62 -1.36 1.63", "Se -5.62 -1.36 -1.63", "Mo -3.90 -0.42 0.00", "Se -2.21 -1.35 1.67", "Se -2.21 -1.35 -1.67"], "landing_from_above": ["Hf 3.15 1.14 1.79", "Mo 2.21 -0.63 0.00", "Se 4.04 -1.32 1.79", "Se 3.95 -1.30 -1.65", "Se -3.90 1.48 1.63", "Se -3.90 1.49 -1.65", "Mo -0.37 -0.96 -0.02", "Mo -2.23 2.56 0.00", "Se -2.43 4.35 1.70", "Se -2.42 4.35 -1.69", "Mo 0.09 2.30 0.04", "Se 0.57 0.56 1.90", "Se 0.78 0.54 -1.72", "Mo -0.79 5.26 0.01", "Se 0.81 4.12 1.66", "Se 0.79 4.09 -1.62", "Mo -2.37 -3.31 0.00", "Se -0.75 -4.25 1.68", "Se -0.73 -4.24 -1.68", "Mo 0.78 -3.21 0.02", "Se -5.63 -1.36 1.62", "Se -5.63 -1.36 -1.66", "Mo -3.92 -0.43 -0.02", "Se -2.24 -1.37 1.65", "Se -2.21 -1.39 -1.69"], "deepest_minimum": ["Hf -0.56 -0.16 0.32", "Mo 2.33 -0.92 -0.11", "Se 3.99 -1.49 1.67", "Se 4.06 -1.49 -1.74", "Se -3.91 1.55 1.68", "Se -3.92 1.53 -1.59", "Mo 0.28 -1.67 -1.58", "Mo -2.23 2.64 0.03", "Se -2.45 4.41 1.73", "Se -2.47 4.40 -1.68", "Mo 0.22 2.60 -0.07", "Se 1.73 1.06 1.45", "Se 1.10 0.74 -1.77", "Mo -0.86 5.37 0.01", "Se 0.69 4.25 1.70", "Se 0.70 4.32 -1.74", "Mo -2.33 -3.22 0.02", "Se -0.69 -4.19 1.67", "Se -0.73 -4.15 -1.72", "Mo 1.06 -3.37 0.03", "Se -5.68 -1.36 1.69", "Se -5.66 -1.35 -1.58", "Mo -3.96 -0.37 0.07", "Se -2.34 -1.35 1.82", "Se -2.26 -1.24 -1.59"], "top_of_the_path": ["Hf -1.67 0.60 1.08", "Mo 2.80 0.24 0.03", "Se 4.05 -1.25 1.65", "Se 4.02 -1.22 -1.65", "Se -3.96 1.55 1.80", "Se -3.87 1.41 -1.45", "Mo -0.08 -1.28 0.13", "Mo -2.32 2.87 -0.04", "Se -2.44 4.55 1.70", "Se -2.44 4.48 -1.84", "Mo 0.22 2.46 -0.05", "Se 0.94 0.60 1.80", "Se 0.87 0.38 -1.60", "Mo -0.80 5.34 -0.07", "Se 0.78 4.22 1.61", "Se 0.78 4.18 -1.75", "Mo -2.38 -3.43 0.08", "Se -0.76 -4.42 1.72", "Se -0.83 -4.30 -1.72", "Mo 0.73 -3.40 0.00", "Se -5.80 -1.46 1.81", "Se -5.63 -1.38 -1.59", "Mo -4.09 -0.59 0.24", "Se -2.28 -1.72 1.95", "Se -2.13 -1.32 -1.33"]}, "run_times": ["relaxation with r²SCAN+rVV10 in our DFT code (3 atoms): 7 s on 8 vCPUs (AMD EPYC).", "starting structures, relaxed by the learned potential PET-MAD-S 1.6 (77 atoms): 75 s on 4 vCPUs (AMD EPYC).", "r²SCAN+rVV10 relaxations in our DFT code, with searches for lower electronic states, 40 runs (77 to 78 atoms): 185 to 2,267 s each on 16 vCPUs (AMD EPYC, Intel Xeon, Intel Xeon 6975P-C).", "a search for resting places and paths, by the learned potential PET-MAD-S 1.6 (78 atoms): 1,894 s on 8 vCPUs (Intel Xeon).", "r²SCAN+rVV10 climbing elastic band in our DFT code, with a search for lower electronic states at its top, 16 runs (78 atoms): 823 to 7,819 s each on 16 vCPUs (AMD EPYC, AMD EPYC 9755, Intel Xeon).", "single points in our DFT code, with searches for lower electronic states, by r²SCAN+rVV10, rev-vdW-DF2, RPBE, 5 runs (1 to 78 atoms): 75 to 4,011 s each on 16 vCPUs (AMD EPYC, AMD EPYC 9755, Intel Xeon).", "HSE06+rVV10 single point in our DFT code, started from r²SCAN+rVV10's, with searches for lower electronic states, 3 runs (78 atoms): 92 to 118 s each on one H100.", "single points in our DFT code, with searches for lower electronic states, by r²SCAN+rVV10 (77 atoms): 799 s on 16 vCPUs (AMD EPYC 9755).", "HSE06+rVV10 single point in our DFT code, started from r²SCAN+rVV10's, with searches for lower electronic states, 2 runs (1 to 77 atoms): 18 to 102 s each on one H200.", "r²SCAN+rVV10 relaxation of the solid metal in our DFT code (2 atoms): 29 s on 8 vCPUs (AMD EPYC)."]}